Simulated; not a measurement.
{"formula": "Gd3InO6", "space_group": "R-3", "property": "dielectric response", "method": {"name": "PBEsol perturbation theory, at 0 K, in its magnetic order", "program": "dft", "known_error": "In our tests of PBEsol on magnetic insulators, nearly all with a U, the electronic permittivity was typically 17% above the measured one (17 crystals, whose mean errors ran from 5 to 40%), and the static one typically 15% off, mostly too high, and at worst by about 43% (19, many measured at room temperature)."}, "notes": ["The indices and the reflectance, at normal incidence, hold well below the gap and above the vibrations, and the polarisability is by Clausius and Mossotti's relation. A single permittivity is a mean over directions, and the single index and the reflectance follow from the mean electronic permittivity. The principal indices are listed lowest first, and the birefringence is their spread.", "Tensors have x along a and y in the plane of a and b, and a Born tensor is that of the atom at its site's listed position, with a row for each direction of the field. An element's sites are numbered in the structure's order.", "The listed frequencies are harmonic, at Γ and transverse, with each degenerate set given once. Stability away from Γ wasn't calculated.", "The remaining notes are on the crystal's structure and ground state.", "The gap in r²SCAN is typically 20 to 30% too narrow, by our tests.", "r²SCAN can choose the wrong magnetic order, or give one to a crystal that really has none."], "caution": "The crystal's structure or ground state is in some doubt; see the notes after the results.", "structure": {"cell": {"a": 9.665, "c": 11.167}, "sites": [["Gd", "18f", 0.0404, 0.2665, 0.2062], ["In", "3a", 0, 0, 0], ["In", "3b", 0, 0, 0.5], ["O", "18f", 0.028, 0.1863, 0.8771], ["O", "18f", 0.0276, 0.2118, 0.4033]], "relaxed_in": "r²SCAN", "starting_structure": "a calculated one from the Materials Project"}, "values": {"static_permittivity": 13.5, "electronic_permittivity": 4.47, "ionic_permittivity": 9.05, "refractive_index": 2.11, "principal_refractive_indices": [2.088, 2.128, 2.128], "birefringence": 0.039, "reflectance_below_the_gap": 0.128, "electronic_polarisability_Å3_per_formula_unit": 19.0, "static_permittivity_tensor": [[14.2, 0, 0], [0, 14.2, 0], [0, 0, 12.2]], "electronic_permittivity_tensor": [[4.53, 0, 0], [0, 4.53, 0], [0, 0, 4.36]], "born_charges_e": [{"site": "Gd", "mean": 3.79, "tensor": [[4.14, 0.11, 0.15], [0.13, 3.6, 0.02], [0.1, -0.09, 3.63]]}, {"site": "In1", "mean": 3.28, "tensor": [[3.05, -0.03, 0], [0.03, 3.05, 0], [0, 0, 3.72]]}, {"site": "In2", "mean": 3.35, "tensor": [[3.67, 0.12, 0], [-0.12, 3.67, 0], [0, 0, 2.71]]}, {"site": "O1", "mean": -2.46, "tensor": [[-2.78, 0.05, -0.1], [0.01, -2.85, 0.18], [-0.09, 0.16, -1.77]]}, {"site": "O2", "mean": -2.43, "tensor": [[-2.21, -0.13, 0.02], [-0.09, -2.15, 0.23], [0.1, 0.26, -2.93]]}], "infrared_active_frequencies_cm-1": [76, 86, 118, 133, 147, 181, 200, 217, 267, 296, 316, 322, 333, 338, 379, 379, 424, 464, 531, 545], "permittivity_that_each_adds": [0.01, 0.04, 0.01, 0.03, 0.02, 0.11, 0.17, 0.08, 2.28, 0.61, 2.14, 0.83, 1.0, 0.56, 0.56, 0.24, 0.15, 0.12, 0.05, 0.04], "other_optical_frequencies_cm-1": [105, 120, 130, 147, 179, 194, 241, 281, 303, 339, 340, 349, 374, 405, 434, 533, 546, 579], "highest_polar_longitudinal_frequency_cm-1": 583}, "ground_state": {"method": "r²SCAN", "program": "dft", "energy_above_hull_meV_per_atom": 8, "magnetic_order": "antiferromagnetic"}, "notes_on_the_results": {"notes": ["Perturbation theory here doesn't take r²SCAN with spin, so the crystal was relaxed again in PBEsol. These results are for that crystal, and the structure that is given is the one from which it began. The new cell is 1.6% smaller, and its gap on the k-mesh is 3.11 eV.", "Of the 9.05 that the ions add to the mean permittivity, 2.28 comes from the vibration at 267 cm⁻¹ (kinetic energy 86% O and 10% Gd), 2.14 from that at 316 cm⁻¹ (91% O) and 1.00 from that at 333 cm⁻¹ (93% O). The lowest vibration that adds 0.1 or more is at 181 cm⁻¹ (68% In and 28% Gd), and adds 0.11. The polar vibrations' mean frequency, weighted by what each adds and taken over inverse squares, is 299 cm⁻¹. That leaves out those under 147 cm⁻¹, which together add only 0.09.", "The lowest optical vibration's kinetic energy is 76% Gd, 13% In and 11% O, and the highest one's 99% O.", "The structure's symmetry forbids piezoelectricity.", "The remaining notes are on the crystal's structure and ground state.", "Learned potentials relaxed some other structures of this formula and put them higher, and DFT didn't calculate them, so one may still be lower."]}, "run_times": {"this_property": ["PBEsol single point (20 atoms, 32 k-points, spin-polarised): 13 s on 4 vCPUs (AMD EPYC).", "PBEsol single point (20 atoms, 128 k-points, spin-polarised): 22 s on 16 vCPUs (AMD EPYC).", "PBEsol relaxation (20 atoms, 32 k-points, spin-polarised, 6 steps): 72 s on 16 vCPUs (AMD EPYC).", "PBEsol single point with band energies, 3 runs (20 atoms, 128 k-points, spin-polarised): from 21 s (bands at 7 k-points) to 51 s (bands at 17 k-points) on 16 vCPUs, summing to 2.0 min.", "PBEsol DFPT Γ-point phonons, permittivity and Born charges with their ground state (20 atoms, 32 k-points, 144-point k-mesh for the field's response in a reduced basis, spin-polarised): 12 min on 16 vCPUs (AMD EPYC).", "Together these used 4.3 vCPU-hours."]}}